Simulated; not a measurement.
{"formula": "(C4H6O4)(CH4N2S)2", "space_group": "P-1", "property": "relaxed structure and formation energy", "method": {"name": "r²SCAN+rVV10", "program": "dft", "known_error": "On molecular and organic crystals with hydrogen in our tests, none with a Hubbard U, it put 14 formation energies 0.1 eV per atom below their measured enthalpies, and made volumes 5% too small, on average. Its competing phases and elements may have used any of our builds. Put on one zero, their energies agreed within 0.13 meV per atom in nine of ten, but about one magnetic run in fifty ended in another state."}, "notes": ["The hull is built from a list of measured and predicted phases of these elements, in the same method. Most of those were relaxed by a learned potential and then loosely by DFT, which in a few left the potential's cell as it was.", "The formation energy leaves out zero-point energy, which matters with so much hydrogen, and in our tests those of compounds rich in N–H bonds lay 0.06 to 0.19 eV per atom below their measured enthalpies.", "The cohesive energy is relative to free atoms, and not to free molecules.", "An organic compound can lie far above the hull and still keep, since its bonds change only over high barriers.", "A label such as C1 counts that element's sites, in the structure's order.", "The formation energy is relative to graphite, H₂ molecules, O₂ molecules, N₂ molecules and orthorhombic S₈.", "Our list of phases has no other structure of this formula, so none was compared.", "In a crystal of molecules, the gap in r²SCAN+rVV10 was typically 35 to 45% narrower than by G₀W₀ in our tests."], "structure": {"cell": {"a": 5.942, "b": 7.294, "c": 8.393, "alpha": 99.75, "beta": 109.25, "gamma": 113.06}, "sites": [["C", "2i", 0.0252, 0.0967, 0.2968], ["C", "2i", 0.0689, 0.4108, 0.7729], ["C", "2i", 0.4175, 0.007, 0.9115], ["H", "2i", 0.0712, 0.2365, 0.3998], ["H", "2i", 0.0673, 0.7284, 0.0635], ["H", "2i", 0.0686, 0.0458, 0.6732], ["H", "2i", 0.2069, 0.1129, 0.2827], ["H", "2i", 0.2118, 0.613, 0.4613], ["H", "2i", 0.2866, 0.4024, 1.0156], ["H", "2i", 0.3434, 0.7256, 0.3219], ["O", "2i", 0.1574, 0.9176, 0.8749], ["O", "2i", 0.4816, 0.9082, 0.1777], ["N", "2i", 0.0988, 0.3592, 0.9199], ["N", "2i", 0.1824, 0.6495, 0.347], ["S", "2i", 0.3448, 0.548, 0.7364]], "relaxed_in": "r²SCAN+rVV10", "before_relaxation": {"source": "a measured one from the Crystallography Open Database", "space_group": "P-1", "cell": {"a": 6.03, "b": 7.495, "c": 8.414, "alpha": 98.33, "beta": 109.53, "gamma": 113.55}, "sites": [["C", "2i", 0.0232, 0.1033, 0.2968], ["C", "2i", 0.0693, 0.4115, 0.7742], ["C", "2i", 0.4162, 0.0047, 0.9107], ["H", "2i", 0.0363, 0.2061, 0.391], ["H", "2i", 0.0433, 0.7137, 0.0635], ["H", "2i", 0.0443, 0.0305, 0.6842], ["H", "2i", 0.201, 0.1447, 0.2997], ["H", "2i", 0.2027, 0.6099, 0.4404], ["H", "2i", 0.2598, 0.3919, 0.9993], ["H", "2i", 0.3155, 0.7148, 0.3221], ["O", "2i", 0.1603, 0.9119, 0.8759], ["O", "2i", 0.4879, 0.9132, 0.1801], ["N", "2i", 0.0986, 0.3572, 0.9196], ["N", "2i", 0.1773, 0.644, 0.3425], ["S", "2i", 0.3408, 0.5445, 0.7358]]}}, "values": {"formation_energy_eV_per_atom": -0.42, "energy_above_hull_meV_per_atom": 149, "cohesive_energy_eV_per_atom": 4.28, "band_gap_eV": 2.71, "gap_is_direct": false, "least_direct_gap_eV": 2.73, "density_g_per_cm3": 1.51, "volume_Å3_per_atom": 9.89, "magnetic_order": "none", "dimensions_of_bonding": 0, "is_polar": false, "nearest_neighbours_Å": {"H–N": 1.01, "C–H": 1.09, "C–O": 1.21, "C–N": 1.33, "C–S": 1.71}, "neighbours": {"C1": "3 H at 1.09 Å and 1 O at 1.45 Å", "C2": "2 N at 1.33 Å (118° apart) and 1 S at 1.71 Å", "C3": "2 O at 1.21 and 1.32 Å (126° apart) and 1 C at 1.53 Å", "H1, H3 and H4": "1 C at 1.09 Å", "H2 and H7": "1 N at 1.01 Å, facing 1 O at 2.05 to 2.06 Å (N–H···O 145 to 147°)", "H5 and H6": "1 N at 1.02 Å, facing 1 S at 2.32 to 2.38 Å (N–H···S 166 to 172°)", "O1": "2 C at 1.32 and 1.45 Å (116° apart)", "O2": "1 C at 1.21 Å", "N1 and N2": "2 H at 1.01 to 1.02 Å (119 to 120° apart) and 1 C at 1.33 Å", "S": "1 C at 1.71 Å"}, "lowest_mixture_of_other_formulas": [{"formula": "NH4CH2O2N", "space_group": "Ibam", "share_of_atoms": 0.367, "formation_energy_eV_per_atom": -0.731, "structure_is_from": "the Materials Project"}, {"formula": "(NH4)2SO4", "space_group": "Pna2_1", "share_of_atoms": 0.25, "formation_energy_eV_per_atom": -0.92, "structure_is_from": "the Materials Project"}, {"formula": "C", "share_of_atoms": 0.167}, {"formula": "(NH4)2S5", "space_group": "P2_1/c", "share_of_atoms": 0.125, "formation_energy_eV_per_atom": -0.3, "structure_is_from": "the Materials Project"}, {"formula": "(NH4)2S", "space_group": "Fm-3m", "share_of_atoms": 0.092, "formation_energy_eV_per_atom": -0.377, "structure_is_from": "OQMD"}], "energy_above_that_mixture_meV_per_atom": 149}, "measured": ["Measured at 100 K: a = 6.030 Å, b = 7.495 Å, c = 8.414 Å, α = 98.33°, β = 109.53° and γ = 113.55° (Chitra et al., Acta Crystallographica C, 2006; COD 2015538). The relaxed volume is 4.6% smaller. In the measured cell, the relaxed fractional coordinates put every atom but H within 0.06 Å of its measured place, and every H within 0.29 Å. A measured place of H is often rough, above all where it was found with X-rays, which hardly see H and put it too near the atom that it is bonded to.", "Measured: volume 10.37 Å³/atom (100 K, diffraction).", "Measured: volume 10.85 Å³/atom (300 K, diffraction)."], "notes_on_the_results": {"notes": ["DFT reaches this structure both by itself and after a learned potential has taken the relaxation's first steps. No distortion of lower symmetry was looked for, except any that an order of spins or orbitals brings, so the crystal may be unstable against one.", "The strongest bonds, judged by their lengths, form separate C₄H₆O₄ and CH₄N₂S groups, and the shortest contact between those is H–O at 2.05 Å. Between atoms other than H it is O–N at 2.95 Å.", "No moments survive from a start with parallel spins.", "The band gap is indirect, from the zone-boundary point k = (0, 0.5, 0) to the zone-boundary point k = (−0.5, 0.5, 0.5). The least direct gap lies at the zone-boundary point k = (−0.5, 0.5, 0.5). Here k is in the reciprocal axes of the conventional cell."]}, "run_times": {"relaxation_and_ground_state": ["The learned potential PET-MAD, first guess at the structure, which DFT may not use (30 atoms): 25 s on 4 vCPUs (AMD EPYC).", "r²SCAN+rVV10 single point, 2 runs (30 atoms, 36 k-points, spin-polarised): 7 to 11 s each on 16 vCPUs (AMD EPYC).", "r²SCAN+rVV10 relaxation, 5 runs (30 atoms): from 7 s (36 k-points, 2 steps) to 24 s (36 k-points, 16 steps) on 16 vCPUs (AMD EPYC), summing to 73 s.", "r²SCAN+rVV10 single point with band energies, 3 runs (30 atoms, 36 k-points): from 6 s (bands at 15 k-points) to 9 s (bands at 156 k-points) on 16 vCPUs, summing to 22 s.", "Together these used 32 vCPU-minutes."]}}